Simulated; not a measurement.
{"material": "Pm-3m ZrIr₃(110) on Fm-3m Co₂FeAl(110)", "family": "joints between two conductors", "design": {"substrate": "Co2FeAl", "film": "ZrIr3", "fit": 1}, "method": "One abrupt interface between two stoichiometric slabs in vacuum, at 0 K, with the film strained to the substrate. Indices are on the axes of each space group's standard setting. Each crystal was relaxed beforehand in r²SCAN+rVV10 in VASP. The learned potential PET-MAD ranked its faces and endings, and with D3 chose the arrangement, and but for magnetic metals and some other magnets set the film's thinning and inner displacements and each slab's far face, which DFT holds as they are. r²SCAN+rVV10 in our DFT code (PAW, 480 eV, dipole correction) relaxed up to 6 Å on each side of the interface, and the same atoms of each slab alone, for up to three pairs of endings. The values are those of the pair with the highest work of separation less the cost of its two cuts, which is the potential's less what the bare slabs gain in DFT.", "check_against_measurements": {"summary": "The works were compared with published values for 30 pairs. The 6 pairs of solid elements, whose values rest on estimated surface energies, were 0.27 J/m² off (root mean square), but the 24 of a metal on a carbide, nitride or boride, mostly measured as liquid drops and then raised by 28% (the median by which the solid metals' calculated surface energies exceed their liquids' measured surface tensions), were 1.3 J/m² too high on average, and their differences hardly beat predicting none (1.15 against 1.26 J/m²). The work functions of 41 faces, nearly all of elements, were 0.31 eV off, and 0.11 eV too low on average. Works between other compounds, and the distance, are unchecked. About a fifth of the library was added after this comparison: most of its magnets, ordered alloys and semimetals, every crystal of over 24 atoms, and those with Pr, Nd or a noble gas.", "properties": {"work of separation": {"bar": "missed, with an error in a change of 1.18 J/m², against a bar of 0.45 and 1.44 for predicting no change", "least_change_taken_as_resolved": "1.45 J/m²"}, "contact potential": {"bar": "missed, with an error in a change of 0.41 eV, against a bar of 0.30 and 0.82 for predicting no change", "least_change_taken_as_resolved": "0.45 eV"}}}, "warnings": ["Nothing tests how far the two crystals would react in time, or whether this interface could be grown. Other faces, endings or oxygen contents can give very different values."], "substrate": {"formula": "Co2FeAl", "space_group": "Fm-3m", "lattice_lengths_A": [5.644, 5.644, 5.644], "face": "(110)", "cells_in_the_ending": 1, "outer_planes_before_relaxing": "Co₂FeAl, Co₂FeAl at 2.0 Å", "on_the_relaxed_bare_face": "each element's outermost atom lies at a depth of 0.0 Å for Al, 0.1 Å for Co and 0.1 Å for Fe", "bare_work_function_eV": 4.85}, "film": {"formula": "ZrIr3", "space_group": "Pm-3m", "lattice_lengths_A": [3.943, 3.943, 3.943], "face": "(110)", "cells_in_the_ending": 1, "outer_planes_before_relaxing": "Ir₂, ZrIr at 1.4 Å, Ir₂ at 2.8 Å", "on_the_relaxed_bare_face": "each element's outermost atom lies at a depth of 0.0 Å for Ir and 1.2 Å for Zr", "note": "The lattice lengths are the unstrained crystal's, and the bare levels the strained film's.", "bare_work_function_eV": 4.73}, "fit": "1 cell of ZrIr₃(110) on 1 of Co₂FeAl(110), with [001] along [1-10], in 22.5 Å² and 44 atoms; the film is strained by +1.2% and +1.2% in the plane and −0.4% along its normal", "values": {"work_of_separation_J_per_m2": 5.04, "shortest_distance_across_A": 2.48, "contact_potential_eV": -0.12}, "standard_errors": {}, "definitions": {"work_of_separation_J_per_m2": "The energy to part the interface into two relaxed slabs, with the film still strained.", "shortest_distance_across_A": "The shortest distance between an atom of the substrate and one of the film.", "contact_potential_eV": "The film's work function less the substrate's, on the bare faces that join."}, "search": ["the learned potential PET-MAD, with D3's dispersion, relaxed 32 placings of 2 pairs of endings, and has a work of separation of 5.53 J/m² for this one", "Co₂FeAl ends, before relaxing and in one cell of its face, in Co₂FeAl, Co₂FeAl at 2.0 Å", "ZrIr₃ ends, before relaxing and in one cell of its face, in Ir₂, ZrIr at 1.4 Å, Ir₂ at 2.8 Å", "the potential has no spin, and was given Ni in place of Co and Cr in place of Fe", "in the search, ferromagnetic Co₂FeAl kept its bulk's structure throughout"], "other_endings": ["in the same DFT with ZrIr₃ ending in ZrIr, Ir₂ at 1.4 Å, ZrIr at 2.8 Å, which ranks 1.35 J/m² behind: contact potential −0.90 eV and work of separation 3.71 J/m², with a bare work function of 3.96 eV for ZrIr₃ and Ir–Co nearest across (its joined cell's furthest atom, of Zr, moved 0.16 Å)"], "bonding": "shortest distance across 2.48 Å (Ir–Al, the film's atom first); contacts within 1.17 times their covalent radii and 0.7 Å of both atoms' shortest: Ir–Al 8.9 per nm² at 2.48 Å, Ir–Fe 8.9 per nm² at 2.48 Å, Ir–Co 17.8 per nm² at 2.68–2.69 Å, Zr–Co 8.9 per nm² at 3.30 Å", "structure": {"cell_A": [[3.991, 0.0, 0.0], [0.0, 5.644, 0.0], [0.0, 0.0, 38.4]], "symbols": "Co Co Fe Al Co Co Fe Al Co Co Fe Al Co Co Fe Al Co Co Fe Al Co Co Fe Al Zr Ir Ir Ir Zr Ir Ir Ir Zr Ir Ir Ir Zr Ir Ir Ir Zr Ir Ir Ir", "substrate_atoms": 24, "positions_from_the_learned_potential_A": [[0.0, 4.23, 7.09], [0.0, 1.41, 7.09], [2.0, 2.82, 7.09], [2.0, 0.0, 7.09], [2.0, 1.41, 9.08], [2.0, 4.23, 9.08], [0.0, 0.0, 9.08], [0.0, 2.82, 9.08], [0.0, 4.23, 11.08], [0.0, 1.41, 11.08], [2.0, 2.82, 11.08], [2.0, 0.0, 11.08], [2.0, 1.41, 13.08], [2.0, 4.23, 13.08], [0.0, 0.0, 13.08], [0.0, 2.82, 13.08], [0.0, 4.23, 15.07], [0.0, 1.41, 15.07], [2.0, 2.82, 15.07], [2.0, 0.0, 15.07], [2.0, 1.41, 17.07], [2.0, 4.23, 17.07], [0.0, 0.0, 17.07], [0.0, 2.82, 17.07], [2.0, 5.64, 31.31], [2.0, 2.81, 31.24], [3.99, 4.23, 30.07], [0.0, 1.4, 30.08], [1.99, 2.82, 28.6], [2.0, 5.64, 28.66], [0.0, 1.4, 27.25], [3.99, 4.24, 27.25], [2.0, 5.64, 25.86], [1.99, 2.82, 25.86], [3.99, 4.23, 24.47], [3.99, 1.41, 24.47], [2.0, 2.82, 23.06], [2.0, 5.64, 23.07], [0.0, 1.39, 21.72], [0.0, 4.25, 21.72], [2.0, 5.64, 20.28], [2.0, 2.82, 20.27], [0.0, 4.19, 19.02], [0.0, 1.45, 19.01]], "relaxed_positions_A": [[0.0, 4.23, 7.09], [0.0, 1.41, 7.09], [2.0, 2.82, 7.09], [2.0, 0.0, 7.09], [2.0, 1.41, 9.08], [2.0, 4.23, 9.08], [0.0, 0.0, 9.08], [0.0, 2.82, 9.08], [0.0, 4.23, 11.08], [0.0, 1.41, 11.08], [2.0, 2.82, 11.08], [2.0, 0.0, 11.08], [2.0, 1.41, 13.09], [2.0, 4.23, 13.09], [0.0, -0.0, 13.06], [0.0, 2.82, 13.06], [-0.0, 4.24, 15.05], [-0.0, 1.4, 15.05], [2.0, 2.82, 15.11], [2.0, -0.0, 15.1], [2.0, 1.31, 17.22], [2.0, 4.33, 17.22], [0.0, -0.0, 17.01], [0.0, 2.82, 16.93], [2.0, 5.64, 31.28], [2.0, 2.82, 31.2], [3.99, 4.23, 30.04], [0.0, 1.4, 30.04], [2.0, 2.82, 28.57], [2.0, 5.64, 28.63], [0.0, 1.4, 27.22], [3.99, 4.24, 27.22], [2.0, 5.64, 25.83], [2.0, 2.82, 25.83], [3.99, 4.23, 24.44], [3.99, 1.41, 24.44], [2.0, 2.82, 23.04], [2.0, 5.64, 23.05], [0.0, 1.39, 21.69], [0.0, 4.25, 21.69], [2.0, 5.64, 20.25], [2.0, 2.82, 20.24], [0.0, 4.17, 19.01], [0.0, 1.47, 19.01]], "largest_force_eV_per_A": 0.05}, "run_times": ["structure search with the learned potential PET-MAD and D3 (44 atoms): 143 s on 16 vCPUs (AMD EPYC).", "r²SCAN+rVV10 relaxation of a slab in our DFT code, 5 runs (20 to 44 atoms): 22 to 563 s each on 16 vCPUs (AMD EPYC).", "r²SCAN+rVV10 single point of a slab in our DFT code, 5 runs (20 to 44 atoms): 16 to 169 s each on 16 vCPUs (AMD EPYC)."]}